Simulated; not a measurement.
{"material": "amorphous SiO₂/largely crystalline HfO₂ with an oxide layer of 75% B and 25% Ga", "family": "dipole layers between amorphous silica and largely crystalline hafnia", "design": {"dopant": "B", "codopant": "Ga", "share": 25}, "added_cations_1e14_per_cm2": {"B": 5.44, "Ga": 1.81}, "method": "Learned potentials made this structure. NEP89 quenched the two films, and PET-MAD relaxed them, and then, with every mass set to 25 u, melted the middle of the stack at 5000 K, held it at 3200 K for 4.5 ps, cooled it to 1400 K in 9 ps and then to 100 K, and relaxed it. r²SCAN at 500 eV (PAW, Γ point, dipole correction) then relaxed it for up to 12 steps, towards 0.12 eV/Å. Atoms tagged 0 stayed where the potentials put them, and those tagged 2 moved as one body. The undoped stacks' and crystalline oxides' values were calculated beforehand in the DFT code, with the same PAW files. A threshold shift is the vacuum step of a blank, which is the same stack with a layer of HfO₂, less this stack's.", "check_against_measurements": "This method missed its check: for six elements, differences between mean shifts were 0.32 V off, where 0.25 was allowed and predicting no change gives 0.44. That supports a large change's direction, and not its size. The other quantities are unchecked. No measured shift was compared for B. No measured shift was compared for Ga.", "limits": "There is no silicon channel, gate metal or fixed charge, and the layer was put at the interface by hand. The potentials have no explicit long-range electrostatics. PET-MAD's energies favour large dipoles more than r²SCAN's do, so it probably exaggerates differences between layers. The slab's free faces can set its gap. The melt's height is fixed by an assumed volume for each oxide, which the added thickness mostly repeats.", "note": "This is one small glass. Its step scatters from glass to glass by 0.6 to 1.2 V, depending on the layer, so only the mean of many is a prediction. A state's shares are as the DFT code divides it among the atoms, and another division would give other shares.", "zero_of_the_shifts": "The blank only adds HfO₂ to HfO₂, which should shift nothing, yet its vacuum step lies 0.26 ± 0.05 V from that of the stack with no layer, for an unknown cause. So the zero of these shifts is unsure by about that much, and those from the blank were mostly more negative than the measured ones.", "threshold_shift_of_all_cells_V": {"mean": 0.026, "standard_error": 0.08, "cells": 128, "mean_from_the_stack_with_no_layer": 0.29}, "r2SCAN": {"vacuum_step_hafnia_less_silica_eV": -2.144, "slab_gap_eV": 4.134, "highest_filled_state_shares": {"O": 0.94, "Si": 0.03, "Hf": 0.01, "Ga": 0.01, "B": 0.01}, "lowest_empty_state_shares": {"O": 0.39, "Si": 0.0, "Hf": 0.6, "Ga": 0.0, "B": 0.0}, "threshold_shift_V": 0.849, "largest_force_left_eV_per_angstrom": 0.046, "dopants": {"B": {"effective_coordination_number": 2.82, "oxygen_bond_angstrom": 1.349, "share_of_its_oxygens_on_Si": 0.13, "share_of_its_oxygens_on_Hf": 0.67}, "Ga": {"effective_coordination_number": 3.79, "oxygen_bond_angstrom": 1.822, "share_of_its_oxygens_on_Si": 0.62, "share_of_its_oxygens_on_Hf": 0.38}}, "Si_O_Si_bridges": 44, "oxygens_on_one_Si": 8, "O_O_bonds": 0}, "structure_from_the_learned_potentials": {"cell_angstrom": [10.5, 10.5, 29.0], "elements": "O O Si O O O O Si O O O Si O O O Si O Si Si O O O O O O O Si O Si Si O O O Si O O Si O Si O Si O O O O Si O O Si O Si O O O O Si O O Si O O Si Si O O Si Si O Si Si O O O O Hf O O O O O O O O O Hf Hf O Hf Hf O O Hf O Hf O O O Hf O Hf Hf O O O O O O Hf Hf O O O Hf Hf O O Hf O Hf O O Hf O O O Hf O O O O Hf Hf O Hf O O O Hf O O O O Hf Hf O O O O O O O O Ga B B O B B Ga O B O O B", "tags": "10001001100001100100101100100110101011111001100111110011100001001111001122121112221222121112211211212121222122111212121122221221111222112111212111111111111111111111", "positions_angstrom": [[6.535, 9.074, 10.068], [10.329, 9.98, 5.651], [3.38, 1.358, 6.354], [6.757, 5.049, 8.548], [0.504, 9.534, 10.376], [6.169, 8.656, 5.851], [4.841, 9.188, 8.033], [1.149, 8.714, 14.624], [2.434, 4.532, 11.832], [3.032, 5.545, 5.426], [8.821, 7.913, 5.727], [7.364, 7.682, 6.394], [7.902, 3.769, 6.579], [8.521, 7.202, 10.3], [5.179, 0.791, 9.706], [0.332, 0.782, 6.47], [10.494, 8.426, 7.759], [4.211, 2.071, 9.366], [10.331, 9.633, 8.849], [9.469, 2.91, 8.575], [8.935, 4.121, 10.811], [4.723, 3.605, 9.175], [4.734, 6.26, 9.964], [4.41, 3.28, 13.072], [10.488, 4.592, 6.871], [1.016, 7.548, 5.46], [10.146, 3.588, 9.873], [3.54, 8.05, 6.088], [9.413, 3.357, 7.015], [4.384, 7.406, 11.14], [9.896, 3.307, 13.062], [0.295, 0.471, 8.073], [0.458, 2.517, 10.759], [10.304, 8.426, 6.129], [2.375, 9.466, 15.41], [1.853, 0.997, 6.034], [0.004, 9.652, 11.962], [8.785, 7.374, 18.555], [2.947, 3.063, 12.033], [7.309, 3.564, 13.064], [0.307, 2.146, 12.337], [9.912, 2.078, 6.147], [6.963, 6.157, 6.091], [6.077, 4.311, 11.073], [0.739, 4.671, 9.324], [3.625, 4.202, 6.192], [1.872, 6.428, 7.592], [1.094, 9.366, 13.138], [7.838, 8.403, 9.441], [4.063, 8.854, 10.445], [5.564, 4.893, 9.663], [10.089, 0.695, 12.334], [3.558, 1.579, 7.961], [3.666, 2.724, 5.503], [3.338, 2.2, 10.737], [5.136, 9.665, 9.547], [3.192, 7.116, 12.129], [4.324, 0.111, 5.887], [2.386, 6.914, 6.108], [5.187, 4.408, 6.56], [7.48, 7.823, 7.994], [9.335, 7.012, 11.719], [4.714, 9.126, 6.432], [2.556, 3.998, 7.416], [9.316, 8.567, 12.27], [8.688, 4.226, 12.427], [5.856, 4.168, 12.643], [1.868, 2.167, 12.903], [6.7, 4.818, 6.937], [1.29, 4.928, 7.827], [0.341, 6.498, 11.62], [8.772, 9.704, 9.217], [6.5, 5.699, 23.51], [1.25, 8.453, 21.749], [3.146, 3.282, 18.264], [1.242, 5.726, 21.558], [1.291, 9.956, 17.807], [9.174, 1.662, 17.292], [6.611, 6.903, 19.736], [4.754, 8.455, 21.737], [4.753, 0.48, 21.552], [6.501, 0.449, 23.505], [8.29, 9.839, 17.868], [2.998, 5.701, 23.504], [10.003, 9.573, 22.047], [8.249, 1.736, 23.142], [2.841, 7.145, 19.624], [8.249, 6.985, 23.139], [1.242, 0.784, 19.491], [3.032, 1.866, 19.809], [0.444, 1.284, 15.536], [4.75, 1.738, 23.136], [4.749, 3.204, 21.747], [4.573, 0.544, 19.417], [4.827, 8.078, 18.466], [10.0, 8.138, 23.574], [1.954, 4.635, 14.628], [8.57, 0.811, 19.343], [6.498, 8.14, 23.561], [1.239, 5.852, 16.002], [4.75, 6.99, 23.131], [5.591, 5.568, 13.319], [6.498, 2.89, 23.571], [5.092, 2.572, 18.641], [1.246, 3.201, 21.746], [9.997, 5.696, 23.51], [8.256, 8.45, 21.749], [10.044, 8.787, 17.718], [9.995, 4.32, 22.039], [9.997, 2.888, 23.567], [6.757, 7.729, 16.586], [10.029, 4.935, 19.854], [6.889, 8.422, 18.394], [2.997, 4.321, 22.039], [10.107, 9.758, 19.772], [3.004, 8.14, 23.56], [2.898, 8.495, 18.035], [10.004, 0.448, 23.518], [8.194, 5.601, 19.327], [0.969, 7.266, 17.941], [2.998, 2.889, 23.566], [3.003, 9.573, 22.035], [8.256, 0.474, 21.561], [4.751, 5.725, 21.554], [10.403, 8.704, 15.721], [1.248, 1.737, 23.138], [3.005, 0.449, 23.503], [2.993, 4.577, 19.914], [6.333, 4.378, 19.789], [6.408, 10.01, 19.757], [4.687, 6.266, 19.547], [6.5, 4.322, 22.041], [8.247, 3.197, 21.747], [1.247, 6.987, 23.138], [3.192, 6.854, 16.648], [7.242, 2.25, 19.36], [8.248, 5.724, 21.557], [1.329, 5.761, 19.379], [3.458, 2.501, 16.087], [2.996, 9.771, 19.882], [1.246, 0.478, 21.557], [1.735, 4.699, 17.68], [6.507, 9.573, 22.036], [2.356, 0.785, 16.329], [1.645, 1.976, 17.822], [6.42, 7.553, 14.292], [8.017, 4.867, 17.524], [10.144, 1.866, 19.797], [4.54, 5.193, 15.547], [7.692, 5.895, 15.401], [5.731, 7.558, 12.06], [9.862, 5.399, 16.118], [3.577, 3.841, 14.835], [5.942, 6.895, 13.219], [6.23, 3.096, 19.218], [8.589, 5.853, 12.645], [4.105, 5.802, 16.649], [8.519, 5.37, 16.36], [1.809, 6.099, 12.615], [1.377, 7.106, 14.334], [10.043, 1.542, 16.407], [3.851, 10.49, 17.575], [4.456, 5.202, 17.863], [6.947, 7.036, 15.44]]}, "structure_after_r2SCAN": {"cell_angstrom": [10.5, 10.5, 29.0], "elements": "O O Si O O O O Si O O O Si O O O Si O Si Si O O O O O O O Si O Si Si O O O Si O O Si O Si O Si O O O O Si O O Si O Si O O O O Si O O Si O O Si Si O O Si Si O Si Si O O O O Hf O O O O O O O O O Hf Hf O Hf Hf O O Hf O Hf O O O Hf O Hf Hf O O O O O O Hf Hf O O O Hf Hf O O Hf O Hf O O Hf O O O Hf O O O O Hf Hf O Hf O O O Hf O O O O Hf Hf O O O O O O O O Ga B B O B B Ga O B O O B", "tags": "10001001100001100100101100100110101011111001100111110011100001001111001122121112221222121112211211212121222122111212121122221221111222112111212111111111111111111111", "positions_angstrom": [[6.553, 9.069, 10.07], [10.329, 9.98, 5.651], [3.38, 1.358, 6.354], [6.757, 5.049, 8.548], [0.535, 9.48, 10.357], [6.169, 8.656, 5.851], [4.841, 9.188, 8.033], [1.453, 8.323, 14.495], [2.501, 4.455, 11.836], [3.032, 5.545, 5.426], [8.821, 7.913, 5.727], [7.364, 7.682, 6.394], [7.902, 3.769, 6.579], [8.485, 7.164, 10.289], [5.252, 0.814, 9.656], [0.332, 0.782, 6.47], [10.494, 8.426, 7.759], [4.242, 2.063, 9.339], [10.331, 9.633, 8.849], [9.469, 2.91, 8.575], [8.994, 4.072, 10.818], [4.723, 3.605, 9.175], [4.849, 6.276, 10.001], [4.525, 3.11, 12.958], [10.488, 4.592, 6.871], [1.016, 7.548, 5.46], [10.185, 3.531, 9.869], [3.54, 8.05, 6.088], [9.413, 3.357, 7.015], [4.475, 7.455, 11.13], [9.956, 3.202, 13.046], [0.295, 0.471, 8.073], [0.461, 2.411, 10.735], [10.304, 8.426, 6.129], [2.748, 9.056, 15.167], [1.853, 0.997, 6.034], [0.096, 9.521, 11.96], [9.292, 6.855, 18.5], [3.008, 2.982, 12.006], [7.364, 3.536, 13.054], [0.377, 2.043, 12.316], [9.912, 2.078, 6.147], [6.963, 6.157, 6.091], [6.174, 4.222, 11.016], [0.784, 4.614, 9.331], [3.625, 4.202, 6.192], [1.872, 6.428, 7.592], [1.198, 9.042, 13.066], [7.846, 8.392, 9.437], [4.118, 8.902, 10.459], [5.596, 4.874, 9.664], [10.247, 0.557, 12.407], [3.558, 1.579, 7.961], [3.666, 2.724, 5.503], [3.341, 2.142, 10.686], [5.174, 9.689, 9.529], [3.229, 7.138, 12.023], [4.324, 0.111, 5.887], [2.386, 6.914, 6.108], [5.187, 4.408, 6.56], [7.48, 7.823, 7.994], [9.361, 6.961, 11.66], [4.714, 9.126, 6.432], [2.556, 3.998, 7.416], [9.353, 8.499, 12.248], [8.762, 4.162, 12.429], [5.916, 4.094, 12.577], [1.941, 2.068, 12.848], [6.7, 4.818, 6.937], [1.29, 4.928, 7.827], [0.371, 6.489, 11.445], [8.78, 9.696, 9.234], [7.027, 5.151, 23.417], [1.777, 7.905, 21.656], [3.612, 2.778, 18.148], [1.769, 5.177, 21.465], [1.819, 9.43, 17.724], [9.639, 1.208, 17.27], [7.126, 6.36, 19.659], [5.281, 7.907, 21.645], [5.28, -0.068, 21.46], [7.028, -0.099, 23.412], [8.802, 9.343, 17.84], [3.525, 5.152, 23.411], [10.53, 9.025, 21.954], [8.776, 1.188, 23.05], [3.377, 6.606, 19.563], [8.776, 6.436, 23.047], [1.765, 0.261, 19.411], [3.553, 1.341, 19.715], [0.9, 0.796, 15.513], [5.277, 1.189, 23.043], [5.276, 2.655, 21.654], [5.097, 0.054, 19.313], [5.349, 7.498, 18.348], [10.527, 7.589, 23.482], [2.275, 4.069, 14.797], [9.073, 0.31, 19.283], [7.025, 7.592, 23.469], [1.628, 5.444, 15.934], [5.277, 6.442, 23.038], [5.509, 5.513, 13.141], [7.025, 2.342, 23.478], [5.568, 2.082, 18.496], [1.773, 2.652, 21.654], [10.524, 5.148, 23.417], [8.783, 7.902, 21.656], [10.539, 8.287, 17.682], [10.522, 3.771, 21.947], [10.524, 2.34, 23.474], [7.322, 7.357, 16.478], [10.535, 4.409, 19.756], [7.397, 7.901, 18.33], [3.524, 3.773, 21.947], [10.638, 9.236, 19.695], [3.53, 7.591, 23.468], [3.425, 7.956, 18.004], [10.53, -0.101, 23.426], [8.704, 5.079, 19.221], [1.469, 6.774, 17.911], [3.525, 2.341, 23.474], [3.53, 9.024, 21.943], [8.783, -0.074, 21.469], [5.278, 5.176, 21.461], [10.819, 8.256, 15.693], [1.775, 1.188, 23.046], [3.532, -0.1, 23.411], [3.509, 4.041, 19.826], [6.834, 3.838, 19.683], [6.893, 9.441, 19.697], [5.209, 5.708, 19.454], [7.027, 3.773, 21.948], [8.774, 2.648, 21.654], [1.774, 6.438, 23.046], [3.656, 6.362, 16.532], [7.635, 1.644, 19.36], [8.774, 5.176, 21.465], [1.839, 5.242, 19.302], [3.934, 1.965, 16.02], [3.537, 9.247, 19.801], [1.773, -0.07, 21.465], [2.199, 4.218, 17.613], [7.034, 9.024, 21.943], [2.839, 0.242, 16.252], [2.125, 1.455, 17.754], [6.733, 7.223, 14.243], [8.392, 4.425, 17.4], [10.656, 1.336, 19.74], [4.985, 4.645, 15.451], [8.041, 5.477, 15.272], [5.763, 7.619, 12.142], [10.229, 5.081, 16.058], [3.915, 3.345, 14.819], [6.031, 6.789, 13.176], [6.691, 2.559, 19.125], [8.697, 5.792, 12.624], [4.558, 5.297, 16.535], [8.882, 4.98, 16.248], [1.869, 6.079, 12.351], [1.654, 6.695, 14.2], [10.506, 1.07, 16.381], [4.358, 9.946, 17.489], [4.91, 4.703, 17.753], [7.355, 6.659, 15.318]]}, "run_times": ["melt and quench of 2 cells with the learned potential PET-MAD, 64 runs (164 atoms): 2,203 to 5,410 s each on 4 vCPUs (AMD EPYC, Intel Xeon).", "r²SCAN relaxation, 128 runs (164 atoms): 99 to 746 s each on 16 vCPUs (AMD EPYC, Intel Xeon).", "HSE06 single point, 4 runs (164 atoms): 382 to 985 s each on 16 vCPUs (AMD EPYC, Intel Xeon)."]}